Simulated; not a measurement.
{"formula": "PuI2F", "space_group": "R3m", "property": "Bader charges", "method": {"name": "r²SCAN+rVV10, with Bader's analysis of the density", "program": "our DFT code", "known_error": "In our tests on over 100 crystals, our DFT code's and VASP's mean charges of an element differed by 0.01 e in the median, and by about 0.3 e at most, in perchlorates, where our DFT code's match a calculation with all the electrons."}, "notes": ["A Bader charge is not an oxidation state: in a salt it's usually smaller, and in an alloy it also counts how the atoms share the space.", "Our own script averages the atoms' charges, and gives any maximum of the density on a bond between two like atoms of a non-metal or metalloid to those atoms.", "The values leave out spin–orbit coupling.", "The remaining notes are on the crystal's structure and ground state.", "A partly filled 5f shell has several states in r²SCAN, and a calculation can end in one that is up to 0.1 eV per atom above the lowest, with another gap and another ranking of the magnetic orders.", "r²SCAN puts the filled 5f levels of plutonium too high and the empty ones too low, so the real gap may be much wider than r²SCAN's, as it was by 1.5 to 2 eV in our tests of three dioxides.", "With spin–orbit coupling a gap in r²SCAN+rVV10 is usually too narrow, so it needn't be nearer the real one than the gap without.", "r²SCAN+rVV10 can choose the wrong magnetic order, or give one to a crystal that really has none."], "caution": "The crystal's structure or ground state is in some doubt; see the notes after the results.", "structure": {"cell": {"a": 4.196, "c": 23.385}, "sites": [["Pu", "3a", 0, 0, 0], ["I", "3a", 0, 0, 0.2399], ["I", "3a", 0, 0, 0.4268], ["F", "3a", 0, 0, 0.6661]], "relaxed_in": "r²SCAN+rVV10", "starting_structure": "a calculated one from the Alexandria database"}, "values": {"mean_charges_e": {"Pu": 1.98, "I": -0.58, "F": -0.82}, "mean_basin_volumes_Å3": {"Pu": 19.7, "I": 43.7, "F": 11.6}}, "ground_state": {"method": "r²SCAN+rVV10", "program": "our DFT code", "energy_above_hull_meV_per_atom": 0, "magnetic_order": "ferromagnetic", "kind_of_order_is_decided_in_this_method": false}, "notes_on_the_results": {"notes": ["The remaining notes are on the crystal's structure and ground state.", "The ground state's moments on plutonium are the spins alone, without the orbital moments that spin–orbit coupling brings. The real moments on plutonium, and their order, may be quite different, or they may vanish.", "The magnetic order is undecided, since the lowest states are too close to rank with confidence.", "A distortion to a lower symmetry strains the crystal by up to 0.3% and shifts atoms by up to 0.02 Å, which is averaged out in the structure that is given."]}, "run_times": {"this_property": ["Our DFT code, r²SCAN+rVV10 single point with Bader charges (4 atoms, 324 k-points, spin-polarised): 3.9 min on 4 vCPUs (Intel Xeon)."]}}